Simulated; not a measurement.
{"series": "Core levels after adsorption of ammonia and the methylamines on bare NiSi(010), in the setting Pnma, whose b is the shortest axis", "what_changes": "the number of methyl groups", "about": "These values are gathered from the members' own records, and the series may have further members that aren't given here. A pair of members is compared in the methods that have both. The methods disagree on it if two put it in opposite orders, each by more than any stated margin, and it's otherwise too close to tell if one is within that margin. Signs are counted likewise. A percentage is null where the mean size is within the margin. Agreement between methods doesn't show that they're right.", "quantities": [{"quantity": "N 1s binding energy from the Fermi level, in eV", "methods_and_checks": ["Plane-wave PAW DFT in VASP 6.6.1, as the difference of total energies with and without a core hole, corrected on a surface for the hole's periodic images. Each functional takes the same structure, which r²SCAN+rVV10 in our DFT code relaxed, mostly from a learned potential's proposal. Each element's binding energies are tied to one measured line, so the functionals' agreement on their size shows little, and it's their changes between members that test them. The runs have a frozen core, and on our test molecules r²SCAN's 2p shifts of Al, Si, P and S were on average 6 to 7% larger than all-electron PySCF's, by up to 0.6 eV, and some metals' were off by as large a share or more. A small shift whose initial- and final-state parts nearly cancel can be off by a larger one. A member with unlike atoms of an element gives the sort that its note names. Unless the quantity names an element, that atom can be of another element from one member to the next, as the one that binds comes first. Outside metals each face has its own zero, its vacuum level, so a change of binding energy between faces includes that of their potentials, and spectra wouldn't show it as it stands. Members can differ in their site and coverage, and their own records have the known errors."], "members": [{"member": "NH3", "note": "1s of N in NH3, bonded to 3 H, and to Si of the surface; its sort is unchecked against measurements", "r²SCAN": 401.23, "RPBE": 401.13, "PBEsol": 401.09}, {"member": "MeNH2", "note": "1s of N in MeNH2, bonded to 2 H and C, and to Si of the surface; its sort is unchecked against measurements", "r²SCAN": 401.06, "RPBE": 401.0, "PBEsol": 400.99}, {"member": "HNMe2", "note": "1s of N in HNMe2, bonded to H and 2 C, and to Si of the surface; its sort is unchecked against measurements", "r²SCAN": 401.04, "RPBE": 401.02, "PBEsol": 401.05}, {"member": "NMe3", "note": "1s of N in NMe3, bonded to 3 C, and to Si of the surface; its sort is unchecked against measurements", "r²SCAN": 401.12, "RPBE": 401.11, "PBEsol": 401.19}], "agreement": {"margin": 0.1, "all methods": {"on_each_member's_sign": {"agree": 4, "disagree": 0}, "on_each_pair's_order": {"agree": 0, "disagree": 0, "too_close_to_tell": 6}}, "RPBE against r²SCAN": {"on_each_member's_sign": {"agree": 4, "disagree": 0}, "on_each_pair's_order": {"agree": 2, "disagree": 0, "too_close_to_tell": 4}, "mean_difference": -0.0475, "mean_absolute_difference_as_percent_of_the_mean_size": 0.0, "mean_absolute_difference_in_changes_between_members_as_percent_of_their_mean_size": 49.2}, "PBEsol against r²SCAN": {"on_each_member's_sign": {"agree": 4, "disagree": 0}, "on_each_pair's_order": {"agree": 0, "disagree": 0, "too_close_to_tell": 6}, "mean_difference": -0.0325, "mean_absolute_difference_as_percent_of_the_mean_size": 0.0, "mean_absolute_difference_in_changes_between_members_as_percent_of_their_mean_size": 112.7}}}, {"quantity": "shift of the named atom's line from the free molecule's, in eV", "methods_and_checks": ["Plane-wave PAW DFT in VASP 6.6.1, as the difference of total energies with and without a core hole, corrected on a surface for the hole's periodic images. Each functional takes the same structure, which r²SCAN+rVV10 in our DFT code relaxed, mostly from a learned potential's proposal. Each element's binding energies are tied to one measured line, so the functionals' agreement on their size shows little, and it's their changes between members that test them. The runs have a frozen core, and on our test molecules r²SCAN's 2p shifts of Al, Si, P and S were on average 6 to 7% larger than all-electron PySCF's, by up to 0.6 eV, and some metals' were off by as large a share or more. A small shift whose initial- and final-state parts nearly cancel can be off by a larger one. A member with unlike atoms of an element gives the sort that its note names. Unless the quantity names an element, that atom can be of another element from one member to the next, as the one that binds comes first. Outside metals each face has its own zero, its vacuum level, so a change of binding energy between faces includes that of their potentials, and spectra wouldn't show it as it stands. Members can differ in their site and coverage, and their own records have the known errors."], "members": [{"member": "NH3", "note": "1s of N in NH3, bonded to 3 H, and to Si of the surface; counted from free NH3's N bonded to 3 H; its sort is unchecked against measurements", "r²SCAN": 0.43, "RPBE": 0.15, "PBEsol": 0.3}, {"member": "MeNH2", "note": "1s of N in MeNH2, bonded to 2 H and C, and to Si of the surface; counted from free MeNH2's N bonded to 2 H and C; its sort is unchecked against measurements", "r²SCAN": 0.68, "RPBE": 0.46, "PBEsol": 0.57}, {"member": "HNMe2", "note": "1s of N in HNMe2, bonded to H and 2 C, and to Si of the surface; counted from free HNMe2's N bonded to H and 2 C; its sort is unchecked against measurements", "r²SCAN": 0.9, "RPBE": 0.72, "PBEsol": 0.82}, {"member": "NMe3", "note": "1s of N in NMe3, bonded to 3 C, and to Si of the surface; counted from free NMe3's N bonded to 3 C; its sort is unchecked against measurements", "r²SCAN": 1.09, "RPBE": 0.91, "PBEsol": 1.0}], "agreement": {"margin": 0.1, "all methods": {"on_each_member's_sign": {"agree": 4, "disagree": 0}, "on_each_pair's_order": {"agree": 6, "disagree": 0}}, "RPBE against r²SCAN": {"on_each_member's_sign": {"agree": 4, "disagree": 0}, "on_each_pair's_order": {"agree": 6, "disagree": 0}, "mean_difference": -0.215, "mean_absolute_difference_as_percent_of_the_mean_size": 27.7, "mean_absolute_difference_in_changes_between_members_as_percent_of_their_mean_size": 15.5}, "PBEsol against r²SCAN": {"on_each_member's_sign": {"agree": 4, "disagree": 0}, "on_each_pair's_order": {"agree": 6, "disagree": 0}, "mean_difference": -0.103, "mean_absolute_difference_as_percent_of_the_mean_size": 13.2, "mean_absolute_difference_in_changes_between_members_as_percent_of_their_mean_size": 7.7}}}, {"quantity": "shift from the substrate's own line, of a surface atom that the species has changed, in eV", "methods_and_checks": ["Plane-wave PAW DFT in VASP 6.6.1, as the difference of total energies with and without a core hole, corrected on a surface for the hole's periodic images. Each functional takes the same structure, which r²SCAN+rVV10 in our DFT code relaxed, mostly from a learned potential's proposal. Each element's binding energies are tied to one measured line, so the functionals' agreement on their size shows little, and it's their changes between members that test them. The runs have a frozen core, and on our test molecules r²SCAN's 2p shifts of Al, Si, P and S were on average 6 to 7% larger than all-electron PySCF's, by up to 0.6 eV, and some metals' were off by as large a share or more. A small shift whose initial- and final-state parts nearly cancel can be off by a larger one. A member with unlike atoms of an element gives the sort that its note names. Unless the quantity names an element, that atom can be of another element from one member to the next, as the one that binds comes first. Outside metals each face has its own zero, its vacuum level, so a change of binding energy between faces includes that of their potentials, and spectra wouldn't show it as it stands. Members can differ in their site and coverage, and their own records have the known errors."], "members": [{"member": "NH3", "note": "2p3/2 of surface Si bonded to 4 Ni and Si, and to N of the species; its sort is unchecked against measurements", "r²SCAN": 0.34, "RPBE": 0.29, "PBEsol": 0.3}, {"member": "MeNH2", "note": "2p3/2 of surface Si bonded to 4 Ni and Si, and to N of the species; its sort is unchecked against measurements", "r²SCAN": 0.27, "RPBE": 0.22, "PBEsol": 0.23}, {"member": "HNMe2", "note": "2p3/2 of surface Si bonded to 4 Ni and Si, and to N of the species; its sort is unchecked against measurements", "r²SCAN": 0.25, "RPBE": 0.21, "PBEsol": 0.21}, {"member": "NMe3", "note": "2p3/2 of surface Si bonded to 4 Ni, and to N of the species; its sort is unchecked against measurements", "r²SCAN": 0.45, "RPBE": 0.41, "PBEsol": 0.41}], "agreement": {"margin": 0.1, "all methods": {"on_each_member's_sign": {"agree": 4, "disagree": 0}, "on_each_pair's_order": {"agree": 3, "disagree": 0, "too_close_to_tell": 3}}, "RPBE against r²SCAN": {"on_each_member's_sign": {"agree": 4, "disagree": 0}, "on_each_pair's_order": {"agree": 3, "disagree": 0, "too_close_to_tell": 3}, "mean_difference": -0.045, "mean_absolute_difference_as_percent_of_the_mean_size": 13.7, "mean_absolute_difference_in_changes_between_members_as_percent_of_their_mean_size": 6.0}, "PBEsol against r²SCAN": {"on_each_member's_sign": {"agree": 4, "disagree": 0}, "on_each_pair's_order": {"agree": 3, "disagree": 0, "too_close_to_tell": 3}, "mean_difference": -0.04, "mean_absolute_difference_as_percent_of_the_mean_size": 12.2, "mean_absolute_difference_in_changes_between_members_as_percent_of_their_mean_size": 0.0}}}, {"quantity": "C 1s binding energy from the Fermi level, in eV", "methods_and_checks": ["Plane-wave PAW DFT in VASP 6.6.1, as the difference of total energies with and without a core hole, corrected on a surface for the hole's periodic images. Each functional takes the same structure, which r²SCAN+rVV10 in our DFT code relaxed, mostly from a learned potential's proposal. Each element's binding energies are tied to one measured line, so the functionals' agreement on their size shows little, and it's their changes between members that test them. The runs have a frozen core, and on our test molecules r²SCAN's 2p shifts of Al, Si, P and S were on average 6 to 7% larger than all-electron PySCF's, by up to 0.6 eV, and some metals' were off by as large a share or more. A small shift whose initial- and final-state parts nearly cancel can be off by a larger one. A member with unlike atoms of an element gives the sort that its note names. Unless the quantity names an element, that atom can be of another element from one member to the next, as the one that binds comes first. Outside metals each face has its own zero, its vacuum level, so a change of binding energy between faces includes that of their potentials, and spectra wouldn't show it as it stands. Members can differ in their site and coverage, and their own records have the known errors."], "members": [{"member": "MeNH2", "note": "1s of C in MeNH2, bonded to 3 H and N; its sort is unchecked against measurements", "r²SCAN": 286.75, "RPBE": 286.69, "PBEsol": 286.62}, {"member": "HNMe2", "note": "1s of C in HNMe2, bonded to 3 H and N; its sort is unchecked against measurements", "r²SCAN": 286.34, "RPBE": 286.3, "PBEsol": 286.23}, {"member": "NMe3", "note": "1s of C in NMe3, bonded to 3 H and N; its sort is unchecked against measurements", "r²SCAN": 286.3, "RPBE": 286.27, "PBEsol": 286.19}], "agreement": {"margin": 0.1, "all methods": {"on_each_member's_sign": {"agree": 3, "disagree": 0}, "on_each_pair's_order": {"agree": 2, "disagree": 0, "too_close_to_tell": 1}}, "RPBE against r²SCAN": {"on_each_member's_sign": {"agree": 3, "disagree": 0}, "on_each_pair's_order": {"agree": 2, "disagree": 0, "too_close_to_tell": 1}, "mean_difference": -0.0433, "mean_absolute_difference_as_percent_of_the_mean_size": 0.0, "mean_absolute_difference_in_changes_between_members_as_percent_of_their_mean_size": 6.7}, "PBEsol against r²SCAN": {"on_each_member's_sign": {"agree": 3, "disagree": 0}, "on_each_pair's_order": {"agree": 2, "disagree": 0, "too_close_to_tell": 1}, "mean_difference": -0.117, "mean_absolute_difference_as_percent_of_the_mean_size": 0.0, "mean_absolute_difference_in_changes_between_members_as_percent_of_their_mean_size": 4.4}}}]}